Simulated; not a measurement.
{"fragment": "Hf(N(CH3)2)2(NH3)", "formula": "HfC4H15N3", "face": "HfN(100)", "about": "Part of a network of reactions for the thermal atomic layer deposition of HfN on itself. The slab was cut from the crystal at rev-vdW-DF2's lattice (a = 4.529 Å), and is 6.9 Å thick, with its lowest 50% of atoms held and Hf and N outermost. In rev-vdW-DF2 it had the lowest surface energy of 6 endings with the film's own formula, of 6 low-index faces that aren't polar, each in its smallest cell. In rev-vdW-DF2's tests of this slab with Cl, CO and an adatom, a finer k-mesh than the energies' moved an energy of adsorption by up to 0.02 eV (1.1%), a wider cell (where the site was the same) by 0.01 eV (0.6%), and more held layers by 0.07 eV (3.0%), where the percentages are of those energies' mean size. Its low work function can bring the program's warning of density in the vacuum, but 7.5 Å more vacuum moved the energies of NH₃, NH₂ and Br by at most 0.001 eV (0.1% of their binding). Vibrations are taken on a rigid slab, so by the reduced mass the stretch of a bond to one of its N, other than H's, can be a quarter or more too low.", "method": "Plane-wave PAW DFT. rev-vdW-DF2 made the structures and vibrations, from starts that learned potentials proposed, and r²SCAN+rVV10, optB88-vdW and RPBE are single points on those structures. optB88-vdW is close kin to rev-vdW-DF2, so their agreement shows little, and RPBE has no dispersion, so it binds large fragments too weakly. A star marks what is adsorbed. Each fragment is alone in its cell on a clean face, where a film that grows is crowded and rough. Energies are electronic, with no zero-point energy unless they say so. The slab is Hf40N40, with its lowest 40 atoms held, in a cell of 1.03 nm² by 25 Å, with a dipole correction. Its k-mesh is 2×2 shifted for structures and 3×3 for energies, which are extrapolated from a Gaussian smearing of 0.2 eV. Each energy had a search for lower electronic states. rev-vdW-DF2's also tested for a magnet, and the other methods have spin only where it found one. Free molecules and solids were relaxed in rev-vdW-DF2 too, in cells and meshes of their own, and each method has one cutoff for them and the slab. Atoms count as bonded within 1.22 times the sum of their covalent radii plus 0.1 Å, and hollows of different stacking aren't told apart. Wavenumbers are with the slab held still, so by the reduced mass the stretch of a bond to one of its atoms is too low, by up to about half where that atom is much the lighter.", "search": "The learned potential PET-MAD relaxed 112 starts, which were made by docking it at random sites. It then tried 96 changes to the lowest. Another learned potential relaxed 144 more starts. DFT relaxed 2 of the proposed structures.", "known_errors": ["Against 9 binding energies of H, O and small molecules on Ru, Rh and Ir, derived from measurements, the mean absolute error was 0.33 eV (29% of the mean size) in rev-vdW-DF2, 0.49 (43%) in r²SCAN+rVV10, 0.33 (29%) in optB88-vdW and 0.29 (25%) in RPBE. In rev-vdW-DF2, all of them were too strong. RPBE's error is mostly that of NH₃ and two alkanes, which it binds too weakly or not at all. In rev-vdW-DF2, 7 differences between them of over 0.2 eV (0.61 on average) were 25% off, and 100% had the right sign. So rev-vdW-DF2 missed our pass mark (0.2 eV and 25%, with differences under 50% off and 85% right in sign). Trends between faces are barely tested. No measured case had a halogen, a precursor or a large ligand, or was on Mo or a compound.", "In all 26 whole reactions that were checked against tabulated enthalpies (of metal halides, carbonyls and RuO₄), all four methods put the way from the gaseous precursor to the film too far uphill, by a mean 1.6 to 1.9 eV a molecule (47% to 57% of the mean size). Their spread doesn't show this error, and how it's shared among the steps is unknown.", "A random 75 early fragments were searched again, about three times as hard and from another seed. In rev-vdW-DF2 that found a state over 0.1 eV lower (3% of a mean formation energy) in 6 of them, by at most 0.8 eV. The larger ones among them had had about 50 to 65 starts on PET-MAD, where later ones have 112."], "first_starts_that_became_something_else_on_PET-MAD": {"Hf(N(CH3)2)2* + NH3*": 34}, "formation_energy_eV": {"reaction": "Hf(solid) + 4 CH4(g) + 3 NH3(g) → Hf(N(CH3)2)2(NH3)* + 5 H2(g)", "rev-vdW-DF2": 0.28, "r²SCAN+rVV10": 0.21, "optB88-vdW": -0.14, "RPBE": 3.26, "range": "3.40 eV, 350% of their mean size (0.42 eV without RPBE)", "signs": "differ"}, "in_rev-vdW-DF2": {"bonded": "Hf to 4 Hf and 1 N; N to 1 Hf (×2)", "bonds_to_the_slab_Å": {"Hf1–N(s)": [2.12], "Hf1–Hf(s)": [3.11, 3.11, 3.13, 3.15], "N6–Hf(s)": [2.34], "N15–Hf(s)": [2.34]}, "own_bonds_Å": {"Hf1–N6": 2.25, "C2–N6": 1.46, "N6–C7": 1.46, "Hf1–N15": 2.25, "C11–N15": 1.46, "N15–C16": 1.47, "Hf1–N20": 2.39}, "bader_charge_e": -0.3, "bader_charges_e": {"Hf1": 1.24, "C2": 0.3, "N6": -1.21, "C7": 0.3, "C11": 0.3, "N15": -1.21, "C16": 0.3, "N20": -1.09}, "work_function_eV": {"clean": 2.87, "with_it": 1.95}, "d_band_centre_of_the_bonded_atoms_when_clean_eV": 1.44, "largest_move_of_a_slab_atom_Å": 0.13, "wavenumbers_cm-1": "46 73 81 88 89 93 128 133 137 148 157 170 220 229 243 248 273 278 282 284 295 379 395 430 467 479 516 892 898 1025 1027 1060 1064 1102 1106 1109 1113 1141 1194 1195 1362 1363 1386 1388 1404 1405 1418 1419 1433 1435 1446 1448 1585 1587 2780 2780 2797 2804 2813 2819 2826 2830 2978 2979 2985 2985 3286 3392 3429", "structure_Å": "Hf1 0.00 0.00 2.08; C2 3.09 -0.28 2.93; H3 3.11 0.76 2.54; H4 4.07 -0.76 2.71; H5 3.01 -0.24 4.04; N6 1.99 -1.03 2.33; C7 1.96 -2.36 2.93; H8 1.10 -2.94 2.57; H9 1.90 -2.31 4.05; H10 2.90 -2.93 2.71; C11 -3.07 0.24 2.94; H12 -2.98 0.20 4.05; H13 -3.07 -0.79 2.56; H14 -4.07 0.70 2.74; N15 -2.00 1.02 2.33; C16 -2.00 2.36 2.92; H17 -1.15 2.95 2.55; H18 -2.95 2.90 2.69; H19 -1.94 2.31 4.03; N20 0.10 0.19 4.47; H21 0.65 -0.54 4.93; H22 -0.82 0.22 4.93; H23 0.56 1.09 4.65; Hf(s) -2.06 1.02 -0.02; Hf(s) -1.05 -2.08 -0.04; Hf(s) 2.04 -1.04 -0.02; Hf(s) 1.04 2.06 -0.04; N(s) -0.01 -0.01 -0.04"}, "run_times": ["a search for a fragment's poses with the learned potential PET-MAD (103 atoms): 763 s on 16 vCPUs (Intel Xeon).", "relaxations with a learned potential, and not DFT (103 atoms): 37 s on one shared H100.", "rev-vdW-DF2 relaxation of a slab, 3 runs (80 to 103 atoms): 41 to 907 s each on 16 vCPUs (AMD EPYC, Intel Xeon).", "rev-vdW-DF2 single point on a slab, with a search for lower electronic states, 3 runs (80 to 103 atoms): 50 to 641 s each on 16 vCPUs (AMD EPYC, Intel Xeon).", "r²SCAN+rVV10 single point on a slab, with a search for lower electronic states, 2 runs (80 to 103 atoms): 185 to 265 s each on 16 vCPUs (AMD EPYC).", "optB88-vdW single point on a slab, with a search for lower electronic states, 2 runs (80 to 103 atoms): 68 to 163 s each on 16 vCPUs (AMD EPYC, Intel Xeon).", "RPBE single point on a slab, with a search for lower electronic states, 2 runs (80 to 103 atoms): 60 to 117 s each on 16 vCPUs (AMD EPYC, Intel Xeon).", "rev-vdW-DF2 force constants of an adsorbate by finite differences in the DFT code, 4 runs (103 atoms): 650 to 1,457 s each on 16 vCPUs (AMD EPYC, Intel Xeon)."]}